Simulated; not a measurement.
{"formula": "AlP3O9", "space_group": "Cc", "property": "effective masses", "method": {"name": "r²SCAN without spin–orbit coupling or phonons, as the bare bands' conductivity masses, averaged over each edge's carriers at 300 K", "program": "The DFT code and BoltzTraP2 26.3.1", "known_error": "We have no test on bands as narrow as its holes', whose masses depend strongly on the functional, and whose real carriers often hop as small polarons, while in our tests the electrons' masses of 12 semiconductors were 8% off HSE06's."}, "notes": ["A carrier's mass is the harmonic mean over directions.", "The distance to the next band is the least at one k-point, among the states within 0.1 eV of the edge.", "Values are capped at 50 mₑ. A heavier mass is only rough, and the interpolation's noise can make it far too light.", "Coordinates of k are in the reciprocal axes of the conventional cell.", "The remaining notes are on the crystal's structure and ground state.", "The gap in r²SCAN is typically 20 to 30% too narrow, by our tests."], "structure": {"cell": {"a": 12.892, "b": 18.735, "c": 9.248, "beta": 126.73}, "sites": [["Al", "4a", 0, 0.0795, 0], ["Al", "4a", 0.0022, 0.4117, 0.004], ["Al", "4a", 0.4812, 0.2552, 0.9687], ["P", "4a", 0.1234, 0.196, 0.3023], ["P", "4a", 0.1254, 0.1359, 0.8094], ["P", "4a", 0.1415, 0.4723, 0.8372], ["P", "4a", 0.2259, 0.3509, 0.7123], ["P", "4a", 0.2511, 0.318, 0.2539], ["P", "4a", 0.2647, 0.0157, 0.7721], ["P", "4a", 0.3521, 0.1371, 0.6578], ["P", "4a", 0.3562, 0.1988, 0.1568], ["P", "4a", 0.3694, 0.4686, 0.6824], ["O", "4a", 0.0119, 0.2121, 0.3057], ["O", "4a", 0.0243, 0.1094, 0.8266], ["O", "4a", 0.045, 0.4638, 0.8745], ["O", "4a", 0.0826, 0.171, 0.6379], ["O", "4a", 0.0917, 0.162, 0.1346], ["O", "4a", 0.1198, 0.4694, 0.2133], ["O", "4a", 0.1276, 0.3034, 0.5641], ["O", "4a", 0.1321, 0.3438, 0.0798], ["O", "4a", 0.1523, 0.0234, 0.1179], ["O", "4a", 0.1517, 0.3984, 0.7646], ["O", "4a", 0.213, 0.264, 0.3488], ["O", "4a", 0.2174, 0.1454, 0.467], ["O", "4a", 0.2179, 0.1889, 0.9703], ["O", "4a", 0.2223, 0.0728, 0.8537], ["O", "4a", 0.2699, 0.4048, 0.6249], ["O", "4a", 0.2819, 0.4764, 0.0237], ["O", "4a", 0.3321, 0.0593, 0.7029], ["O", "4a", 0.3347, 0.2731, 0.2146], ["O", "4a", 0.3406, 0.3182, 0.8782], ["O", "4a", 0.3416, 0.3714, 0.3898], ["O", "4a", 0.3652, 0.1879, 0.7912], ["O", "4a", 0.3684, 0.0256, 0.4318], ["O", "4a", 0.383, 0.1433, 0.2895], ["O", "4a", 0.4063, 0.4992, 0.8558], ["O", "4a", 0.4558, 0.2111, 0.1267], ["O", "4a", 0.4583, 0.1373, 0.6376], ["O", "4a", 0.4784, 0.4473, 0.6771]], "relaxed_in": "r²SCAN", "starting_structure": "a measured one from the Crystallography Open Database"}, "values": {"electron_mass_mₑ": 0.53, "electron_masses_by_direction_mₑ": {"along b": 0.52, "along a": 0.53, "normal to the ab plane": 0.54}, "electron_density_of_states_mass_mₑ": 0.52, "effective_density_of_conduction_states_at_300_K_per_cm3": 9.5e+18, "conduction_bottom_at": "Γ", "distance_to_the_next_conduction_band_eV": 1.49, "hole_mass_mₑ": 12, "hole_masses_by_direction_mₑ": {"at 19° from the normal to the bc plane": 4.9, "at 19° from c": 30, "along b": "over 50"}, "hole_density_of_states_mass_mₑ": 16, "effective_density_of_valence_states_at_300_K_per_cm3": 1.5e+21, "valence_top_at": "near k = (0.11, 0.14, −0.34)", "distance_to_the_next_valence_band_eV": 0.0}, "ground_state": {"method": "r²SCAN", "program": "dft", "energy_above_hull_meV_per_atom": 0, "magnetic_order": "none"}, "notes_on_the_results": {"notes": ["Holes, whose edge lies at a point near k = (0.11, 0.14, −0.34): 4.94 mₑ at 19° from the normal to the bc plane, 30.1 at 19° from c and 86 along b, with a harmonic mean of 12.1. Their density-of-states mass, with all bands and valleys, is 15.5 mₑ. At the edge's own wavevector, the next band lies 0.05 eV lower. Among the states within 0.1 eV of the edge, that vertical distance falls to zero."]}, "run_times": {"this_property": ["r²SCAN single point with band energies, 6 runs (78 atoms, 12 k-points): from 14 s (bands at 1 k-point) to 6.7 min (bands at 320 k-points) on 16 vCPUs (AMD EPYC), summing to 22 min.", "BoltzTraP2, band interpolation and Boltzmann transport (78 atoms, 17 bands, 380 irreducible k-points): 5 s on 4 vCPUs (AMD EPYC).", "Together these used 6.0 vCPU-hours."]}}